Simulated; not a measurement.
{"film": "amorphous InGaZnO₄ (cooled at 3 K/ps)", "defect": "an oxygen vacancy", "series": "Oxygen vacancies in amorphous InGaZnO₄ (cooled at 3 K/ps), from site to site", "method": "Plane-wave PAW DFT in our DFT code, at the one k-point (¼, ¼, ¼) and at the film's own fixed lattice. r²SCAN found the structures, with the middle of a smooth cutoff at 330 eV in the searches and then at 540 eV. HSE06, DD-PBE0 and HISS are single points at those structures, at 510 eV. DD-PBE0 has 1/ε∞ = 0.275 of exact exchange, by the film's calculated ε∞, and HISS is a double range-separated hybrid. An even number of electrons was relaxed without spin, and then tested for a lower magnetic state in r²SCAN, but in the hybrids only at saddles with a narrow gap. \"HSE06, relaxed\" is no single point, but has each structure converged again in HSE06. At each charge DFT relaxed starting structures about the site, and for a full shell that stayed there a learned potential proposed more. The lowest form at the site was taken, which needn't be the lowest in the cell. Where hops were searched, it then settled, step by step, into any lower minimum that it reaches with its electrons kept, either over less than 0.2 eV or, if that minimum is no hop away, by a way no higher than its lowest hop. Values are for the settled form unless they say otherwise. A vacancy lies at that O site of the perfect film which is left over when all O are matched to those by the least movement, so it can move while trapped electrons stay on some of the same metals. An ionised one often settles at another site, and its main level then includes that move. Annealing, which wasn't done, would let an ionised one find lower sites and the glass close up further about it, and so raise its levels. A formation energy has the Fermi level at the conduction edge, counts O from ½O₂ and H from ½H₂ at rest, and has Kumagai and Oba's correction for a charge's images. A level (q/q′) is the Fermi level at which those charges tie. Levels are counted from the same method's conduction edge in the perfect cell, with its atoms at rest, so a negative one is in the gap and a positive one in the band. That edge is at Γ, from a 2×2×2 mesh. Electrons that spread over more than a quarter of the atoms are the band's, and give no value. Atoms' shares and charges, lengths and harmonic wavenumbers are r²SCAN's. A free energy adds the ideal gas and three modes for each atom that comes or goes, and no other change in the film's vibrations or edges. To see whether the glass itself had relaxed, each full shell's form was undone, with any missing O put back in the best of up to 25 holes. A form one hop away wasn't, and may include such a gain. It's the end of one of the lowest few hops, and others may end lower. In, Ga and Zn count as bonded to O within 2.65, 2.35 and 2.5 Å, and to H within 2.45, 2.2 and 2.25. A bond to O is broken or made if it passes that by 0.15 Å on both sides. Coordinates are in Å from the O, the vacant site, the H or the middle of two H.", "film's_making": "The film is modelled by 8 cubic, periodic and stoichiometric cells of 168 atoms, with no surface and no hydrogen of their own. A learned potential cooled each from a melt, at 3 K/ps from 1,900 to 700 K, at no pressure. r²SCAN relaxed the cells to zero pressure, though a cube keeps a shear stress of about 1 GPa, and aged them: it put a vacancy (neutral, and +2) or a proton at each O, or a hydride beside each metal atom, relaxed, undid that and relaxed again, and kept any form that was over 0.04 eV lower with no O–O or metal–metal bond. A wider search can still find lower ones. A sputtered or ALD film isn't made so, and its structure may differ.", "known_errors": "At 34 sites r²SCAN's search was repeated with twice the effort and another seed. Of their 60 forms, 49 kept their energy within 0.05 eV. Seven came out lower, by up to 0.4 eV (about 30% of r²SCAN's gap), and four higher, by up to 0.75. Forms in five compositions were relaxed again in cells eight times as large, in r²SCAN at the lower cutoff and with no new search. Some bare vacancies then gave their electrons to the band, and fell by 0.4 to 1.5 eV (30% of r²SCAN's gap or more), so the small cell can hold forms that a film wouldn't. They were all three neutral ones whose filled level lay within 0.3 eV of the conduction edge, three of 13 from there to 0.7, and seven of nine at +1 within 0.6, but none of 13 deeper forms. With electrons kept at the defect, 39 levels moved by 0.05 eV (root mean square; 4% of that gap), and 81 formation energies by 0.06, but 20 others, in which more than five atoms move over 0.5 Å, by 0.18 (15%). At the same structures, 16 r²SCAN levels differed in VASP by 0.04 eV, and 40 formation energies by 0.07 (root mean squares; 3 and 5% of the gap). From each method's conduction edge, 29 levels lay on average 0.57 eV higher in r²SCAN than in the RPA with G₀W₀'s edge, and 0.40 higher in HSE06 (19 and 14% of G₀W₀'s gap). DD-PBE0's and HISS's differed from the RPA's by 2 and 5% of it (root mean squares), though their gaps are 17% wider. Where the ionised vacancy barely stays at its site, how far it settles depends on the search. ", "lab_check": "We found no measured thermodynamic level or formation energy of this defect in an amorphous film, so those and their trends with composition are unchecked. In crystalline ZnO, each method makes the vacancy deep, with no stable +1 charge, as is observed. Its filled level's depth there was 32% (1.0 eV) less than its absorption peak's energy in HSE06, which misses our bar of 0.8 eV, and 9 to 11% less in DD-PBE0 and HISS. With no bar set, 53 neutral vacancies' filled levels in amorphous InGaZnO₄ were compared with the mean optical depths of states in two sorts of transistor, which were put down to vacancies only by comparison with DFT. On average HSE06's were 17 and 31% too shallow, DD-PBE0's 36 and 13% too deep, and HISS's within 15%. HSE06's gap of amorphous InGaZnO₄ is 21% under measured ones, and DD-PBE0's and HISS's are 8 to 9% over.", "cell": {"atoms": "In24 Ga24 Zn24 O96", "side_Å": 12.85, "film's_density_g/cm³": 5.88}, "site": "cell 3, site 72 (InGaZn2), an O that was chosen at random, apart from its cell's others", "that_O_in_the_perfect_film": {"its_metals_(and_how_many_O_each_has)": "Ga at 1.88 Å (4 O), Zn at 2.02 Å (4 O), Zn at 2.10 Å (5 O), In at 2.29 Å (6 O)", "Bader_charge_e": -1.3, "electron's_potential_energy_over_the_mean_at_O_eV": -0.1, "atoms_within_3.5_Å_xyz": "O 0.00 0.00 0.00; Ga -0.05 1.74 0.72; Zn 1.02 0.22 -1.73; Zn -1.71 -1.06 -0.61; In 0.62 -1.18 1.86; O 0.46 1.29 2.51; O 2.45 -0.33 1.48; O -2.67 -0.65 0.96; O 2.35 -1.19 -1.30; O -1.65 2.48 0.30; O -0.79 -2.46 -1.56; O 1.41 2.78 0.29; O -0.12 -0.10 -3.27; O -3.00 0.30 -1.55; O -1.12 -1.58 2.90"}, "cell's_gap_eV": {"r²SCAN": 1.47, "HSE06": 2.58, "DD-PBE0": 3.52, "HISS": 3.5, "HSE06, relaxed": 2.67}, "calculated_static_permittivity_in_the_correction": 12.8, "charges": [{"charge": "+2", "starting_structures": "28, of which 3 went to another place or bonding", "film's_change": {"furthest_move": "In by 1.55 Å", "move_over_0.5_Å": "2 In, 3 Zn, 10 O and 1 Ga", "bonds_broken": "4 In–O, 1 Ga–O and 4 Zn–O", "bonds_made": "3 In–O, 1 Ga–O and 4 Zn–O"}, "atoms_within_3.5_Å_xyz": "Zn 0.59 -0.95 -1.92; O -1.99 -0.48 0.93; O 2.12 -0.29 1.27; In 0.47 -1.13 2.19; Ga -0.17 2.41 1.15; O 0.37 1.19 2.54; O -1.55 2.44 0.02; Zn -1.96 -2.21 0.12; O -0.72 -2.42 -1.56; O 2.27 -1.46 -1.29; O -0.25 -2.97 1.16; O 1.47 2.84 0.37; O -0.16 -0.04 -3.35", "formation_energy_eV": {"r²SCAN": 3.26, "HSE06": 3.46, "DD-PBE0": 4.29, "HISS": 4.5, "HSE06, relaxed": 3.5}, "of_which_the_images'_correction_in_r²SCAN_eV": 0.38, "a_lower_form_one_hop_away": {"hop": "the vacancy moves", "barrier_in_r²SCAN_eV": 0.69, "formation_energy_eV": {"r²SCAN": 2.39, "HSE06": 2.7, "DD-PBE0": 3.57, "HISS": 3.87, "HSE06, relaxed": 2.75}}}, {"charge": "+1", "starting_structures": "2, of which 1 gave electrons to the conduction band", "trapped_electrons": {"of_the_highest_filled_level": "Ga with 3 O has 23% (and gains 0.39 e), Zn with 3 O has 17% (and gains 0.20 e)", "closest_of_those_metals": "Ga–Zn at 2.99 Å, against 3.07 in the perfect film"}, "film's_change": {"furthest_move": "O by 0.84 Å", "move_over_0.5_Å": "2 O", "bonds_broken": "1 Zn–O", "bonds_made": "1 Zn–O"}, "trapped_electrons'_Kohn–Sham_level_eV": {"r²SCAN": -0.47, "HSE06": -0.96, "DD-PBE0": -1.8, "HISS": -1.49, "HSE06, relaxed": -1.04}, "formation_energy_eV": {"r²SCAN": 4.07, "HSE06": 4.18, "DD-PBE0": 4.65, "HISS": 5.0, "HSE06, relaxed": 4.2}, "of_which_the_images'_correction_in_r²SCAN_eV": 0.11}, {"charge": "0", "starting_structures": "35, of which 8 gave electrons to the conduction band", "trapped_electrons": {"of_the_highest_filled_level": "Ga with 3 O has 23% (and gains 0.70 e), Zn with 3 O has 20% (and gains 0.40 e)", "closest_of_those_metals": "Ga–Zn at 2.49 Å, against 3.07 in the perfect film"}, "film's_change": {"furthest_move": "O by 0.67 Å", "move_over_0.5_Å": "2 O", "bonds_broken": "1 Zn–O", "bonds_made": "1 Zn–O"}, "atoms_within_3.5_Å_xyz": "Ga 0.03 1.59 0.35; Zn 0.88 0.34 -1.62; O -2.08 -0.35 0.98; Zn -2.05 -1.37 -0.57; In 0.59 -1.09 2.21; O 0.44 1.21 2.42; O 2.32 -0.34 1.43; O 2.28 -1.12 -1.31; O -1.58 2.51 0.25; O -0.85 -2.50 -1.52; O 1.45 2.83 0.29; O -0.11 -0.13 -3.26; O -3.07 0.24 -1.58", "trapped_electrons'_Kohn–Sham_level_eV": {"r²SCAN": -0.5, "HSE06": -1.05, "DD-PBE0": -1.88, "HISS": -1.52, "HSE06, relaxed": -1.19}, "formation_energy_eV": {"r²SCAN": 3.96, "HSE06": 3.84, "DD-PBE0": 3.91, "HISS": 4.29, "HSE06, relaxed": 3.82}}], "level_(+2/0)_from_the_conduction_edge_eV": {"r²SCAN": 0.35, "HSE06": 0.19, "DD-PBE0": -0.19, "HISS": -0.1, "HSE06, relaxed": 0.16}, "that_level_with_the_lower_forms_one_hop_away_eV": {"r²SCAN": 0.78, "HSE06": 0.57, "DD-PBE0": 0.17, "HISS": 0.21, "HSE06, relaxed": 0.54}, "stable_charge_at_the_conduction_edge,_before_any_hop": {"r²SCAN": "+2", "HSE06": "+2", "DD-PBE0": "0", "HISS": "0", "HSE06, relaxed": "+2"}, "those_methods_agree_on_it": false, "levels_with_every_charge_at_the_chosen_site_eV": {"(+2/+1)": {"r²SCAN": 0.81, "HSE06": 0.72, "DD-PBE0": 0.36, "HISS": 0.5, "HSE06, relaxed": 0.7}, "(+1/0)": {"r²SCAN": -0.11, "HSE06": -0.34, "DD-PBE0": -0.74, "HISS": -0.71, "HSE06, relaxed": -0.38}}, "correlation_energy_U_there,_the_second_electron's_level_less_the_first's_eV": {"r²SCAN": -0.92, "HSE06": -1.07, "DD-PBE0": -1.11, "HISS": -1.21, "HSE06, relaxed": -1.08}, "notes": ["At charge +2, the film doesn't go back once the defect is undone, but in r²SCAN stays 0.33 eV over where it began.", "At charge +1, in r²SCAN, the highest filled level lies over the conduction edge or within 0.6 eV of it, so in a larger cell the band may take its electrons.", "In DD-PBE0 and HISS, the other charge is the stable one after that hop."], "note_on_the_runs": "A run of rough relaxations has up to four, with the time of all and the steps of the longest.", "run_times": ["rough r²SCAN relaxations of a search, in our DFT code, 34 runs (167 to 168 atoms): 49 to 593 s each on 8 vCPUs (AMD EPYC, Intel Xeon).", "relaxations with a learned potential, and not DFT, 2 runs (167 atoms): 4 to 7 s each on one shared H100.", "r²SCAN relaxation and single point, in our DFT code, 5 runs (167 to 168 atoms): 168 to 376 s each on 8 vCPUs (AMD EPYC).", "single points in HSE06, DD-PBE0, HISS, with the search for lower states, in our DFT code, 4 runs (167 to 168 atoms): 37 to 143 s each on one H200.", "HSE06 relaxation and single point, in our DFT code, 4 runs (167 to 168 atoms): 22 to 53 s each on one H200.", "the molecule O₂ in each method, in our DFT code (2 atoms): 256 s on 8 vCPUs (AMD EPYC).", "r²SCAN force constants by finite differences, in our DFT code (168 atoms): 272 s on 8 vCPUs (AMD EPYC).", "single points in r²SCAN, HSE06, DD-PBE0, HISS, with the search for lower states, in our DFT code (168 atoms): 117 s on one H200.", "single points in HSE06, with the search for lower states, in our DFT code (168 atoms): 40 s on one H200."]}